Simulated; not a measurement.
{"formula": "Pd6GaSe2", "space_group": "I4mm", "property": "electric field gradients and quadrupole couplings", "method": {"name": "r²SCAN", "program": "dft", "known_error": "In our tests on 74 crystals, 83 quadrupole couplings of various elements lay typically 10% from the measured ones, and within 25% four times in five, though small ones can be far off."}, "notes": ["The gradients are for atoms at rest. Vzz is the tensor's principal value of largest size. A coupling is the size of eQVzz/h, for the isotope's tabulated quadrupole moment Q (Stone, IAEA, INDC(NDS)-0833, 2021). A site's number counts its element's sites in the structure's order."], "caution": "Some of these results are doubtful; see the notes after them.", "structure": {"cell": {"a": 3.934, "c": 19.822}, "sites": [["Pd", "2a", 0, 0, 0], ["Pd", "2a", 0, 0, 0.2945], ["Pd", "4b", 0, 0.5, 0.0959], ["Pd", "4b", 0, 0.5, 0.4038], ["Ga", "2a", 0, 0, 0.4978], ["Se", "2a", 0, 0, 0.1723], ["Se", "2a", 0, 0, 0.8176]], "relaxed_in": "r²SCAN", "starting_structure": "a calculated one, made by putting other elements into a structure from the Materials Project or the Crystallography Open Database and relaxing it with the learned potential PET-OMat"}, "values": {"sites": {"Pd1": {"Vzz_1e21_V_per_m2": null}, "Pd2": {"Vzz_1e21_V_per_m2": null}, "Pd3": {"Vzz_1e21_V_per_m2": null}, "Pd4": {"Vzz_1e21_V_per_m2": null}, "Ga": {"Vzz_1e21_V_per_m2": -1.14, "asymmetry": 0.0, "Vzz_axis": "along c", "isotope": "69Ga", "quadrupole_coupling_size_MHz": 4.73, "highest_NQR_line_MHz": 2.36}, "Se1": {"Vzz_1e21_V_per_m2": -1.77, "asymmetry": 0.0}, "Se2": {"Vzz_1e21_V_per_m2": -9.77, "asymmetry": 0.0}}}, "ground_state": {"method": "r²SCAN", "program": "dft", "energy_above_hull_meV_per_atom": 35, "magnetic_order": "none"}, "notes_on_the_results": {"notes": ["In 10²¹ V/m², Vzz comes out as −4.13 (asymmetry 0.00) at Pd1, −7.07 (asymmetry 0.00) at Pd2, +4.3 (asymmetry 0.09) at Pd3 and +4.34 (asymmetry 0.29) at Pd4. That isn't given as a value, since it's what is left of large parts that cancel, on which our codes have disagreed.", "By Löwdin's projections, Ga's p orbital along the axis of Vzz holds 0.75 electrons, and the two across it 0.68 each on average. These counts move charge from anions to cations, so they compare only between sites with like neighbours, and to about 0.03 electron. In our tests an imbalance of under 0.2 electron followed the gradient poorly.", "At Se1 and Se2, a coarser mesh of k-points may change the gradient by up to a quarter, or by 0.04 × 10²¹ V/m² where it is small."]}, "run_times": {"this_property": ["r²SCAN single point with electric field gradients, 2 runs (9 atoms): 16 s (1,600 k-points) and 37 s (2,700 k-points) on 16 vCPUs.", "r²SCAN single point (9 atoms, 675 k-points): 38 s on 4 vCPUs (AMD EPYC).", "Together these used 17 vCPU-minutes."]}}